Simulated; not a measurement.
{"formula": "KZrS2F", "space_group": "P2_1/m", "property": "refractive index and optical absorption", "method": {"name": "r²SCAN by independent particles, moved to HSE06's gap, without excitons, local fields, phonons or spin–orbit coupling", "program": "dft", "known_error": "In our tests on 54 crystals with direct gaps over 1.2 eV, it missed the refractive index measured below the gap by 3% on average, while Abbe numbers were about a quarter too high, and absorption near the edge was often only half the measured."}, "notes": ["The onsets share the error of HSE06's gap. In our tests on 150 semiconductors to which it gave 1 to 4 eV, HSE06 missed the measured gap by 0.3 eV on average, and was up to about 1 eV too narrow in ionic ones.", "Coordinates of k are in the reciprocal axes of the conventional cell.", "The remaining notes are on the crystal's structure and ground state.", "The gap in r²SCAN is typically 20 to 30% too narrow, by our tests."], "values": {"refractive_index_at_long_wavelengths": 2.18, "electronic_permittivity": 4.77, "refractive_index_at_589_nm": 2.36, "refractive_index_at_589_nm_by_polarisation": {"nearly perpendicular to the bc plane": 2.03, "at 8° from c": 2.31, "along b": 2.69}, "birefringence_at_long_wavelengths": 0.456, "birefringence_at_589_nm": 0.661, "abbe_number": null, "onset_of_direct_absorption_at_1_per_μm_eV": 2.84, "onset_above_band_gap_eV": 0.25, "onset_of_direct_absorption_at_10_per_μm_eV": 2.91, "direct_absorption_at_589_nm_per_μm": 0, "efficiency_of_an_ideal_solar_cell_0.5_μm_thick_by_direct_absorption_percent": 6.4}, "structure": {"cell": {"a": 7.579, "b": 3.743, "c": 8.626, "beta": 108.04}, "sites": [["K", "2e", 0.202, 0.25, 0.3009], ["Zr", "2e", 0.3254, 0.25, 0.8207], ["S", "2e", 0.6575, 0.25, 0.369], ["S", "2e", 0.6829, 0.25, 0.9664], ["F", "2e", 0.0479, 0.25, 0.758]], "relaxed_in": "r²SCAN", "starting_structure": "a calculated one from the Alexandria database"}, "ground_state": {"method": "r²SCAN", "program": "dft", "energy_above_hull_meV_per_atom": 0, "magnetic_order": "none"}, "notes_on_the_results": {"notes": ["Every transition is moved up by 0.54 eV, which makes the least direct gap 2.59 eV, as in HSE06. That is also its band gap, to within 0.02 eV.", "The transition across r²SCAN's least direct gap, at the zone-boundary point k = (0.5, 0, 0), is forbidden or nearly so: its Kane energy 2|p|²/m is under 0.01 eV. The first transition at that point whose mean Kane energy is 1 eV or more lies 0.32 eV higher.", "Some polarisation reaches 1 per μm at 2.82 eV, and at 3.82 eV all of them do, a spread of 1.00 eV. The first polarisation lies along b and the last at 7° from a, 90° apart.", "Up to 10 eV, the mean ε₂, smoothed by 0.1 eV, has 6 peaks, of which the lowest in energy and the most prominent are 3.6 at 3.3 eV, 5.0 at 4.1 eV, 5.5 at 6.9 eV and 4.2 at 9.0 eV.", "The mean index rises by 0.2034 from 656 to 486 nm, for an Abbe number of 6.7, which doesn't count, since the crystal absorbs at or near those wavelengths.", "Sunlight (AM1.5G) offers 5.3 mA/cm² above the band gap of 2.58 eV, of which a film 500 nm thick on a mirror, with no reflection at its front, absorbs 3.1. With only the radiative loss of a perfect absorber with that gap, a film's efficiency would be 6.4%."]}, "run_times": {"this_property": ["HSE06 single point with band energies (10 atoms, 48 k-points, bands at 3 k-points): 15 s on 16 vCPUs (Intel Xeon).", "r²SCAN single point with independent-particle optics (10 atoms, 72 k-points, 36-point k-mesh for the optics, 94 bands, k·p interpolation between the k-points): 51 s on 4 vCPUs (AMD EPYC).", "r²SCAN single point with independent-particle optics (10 atoms, 72 k-points, 1 k-point for the optics, 28 empty bands): 14 s on 4 vCPUs (AMD EPYC).", "Together these used 8.3 vCPU-minutes."]}}